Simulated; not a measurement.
{"formula": "Gd3Y13O24", "space_group": "C2", "property": "refractive index and optical absorption", "method": {"name": "r²SCAN by independent particles, moved to HSE06's gap, without excitons, local fields, phonons or spin–orbit coupling", "program": "dft", "known_error": "We have no test on magnets, and in our tests on 54 other crystals with direct gaps over 1.2 eV, it missed the refractive index measured below the gap by 3% on average."}, "notes": ["In a magnet one shift for all transitions is crude, and those within an ion's own shell, which colour many such crystals, are missing. r²SCAN misplaces the f levels of Gd, so the transitions from or to them are unreliable.", "The remaining notes are on the crystal's structure and ground state.", "The gap in r²SCAN is typically 20 to 30% too narrow, by our tests.", "r²SCAN can choose the wrong magnetic order, or give one to a crystal that really has none."], "caution": "The crystal's structure or ground state is in some doubt; see the notes after the results.", "structure": {"cell": {"a": 15.044, "b": 10.648, "c": 10.641, "beta": 134.94}, "sites": [["Gd", "2a", 0, 0, 0], ["Gd", "4c", 0.2178, 0.5314, 0.968], ["Y", "2a", 0, 0.4981, 0], ["Y", "2b", 0, 0.064, 0.5], ["Y", "2b", 0, 0.5648, 0.5], ["Y", "4c", 0.0017, 0.2825, 0.253], ["Y", "4c", 0.0014, 0.7808, 0.251], ["Y", "4c", 0.2179, 0.0319, 0.4684], ["Y", "4c", 0.2495, 0.7822, 0.7164], ["Y", "4c", 0.2497, 0.281, 0.7818], ["O", "4c", 0.0979, 0.411, 0.7054], ["O", "4c", 0.0978, 0.6519, 0.99], ["O", "4c", 0.0983, 0.9116, 0.4887], ["O", "4c", 0.1, 0.1533, 0.2111], ["O", "4c", 0.1281, 0.1422, 0.7789], ["O", "4c", 0.1291, 0.9189, 0.9773], ["O", "4c", 0.1302, 0.423, 0.2818], ["O", "4c", 0.13, 0.6408, 0.4784], ["O", "4c", 0.1387, 0.3776, 0.0193], ["O", "4c", 0.1389, 0.6848, 0.7581], ["O", "4c", 0.1411, 0.1825, 0.5215], ["O", "4c", 0.1432, 0.8797, 0.2647]], "relaxed_in": "r²SCAN", "starting_structure": "a calculated one from the Materials Project"}, "values": {"refractive_index_at_long_wavelengths": 1.9, "electronic_permittivity": 3.6, "refractive_index_at_589_nm": 1.93, "birefringence_at_long_wavelengths": 0.0, "birefringence_at_589_nm": 0.0, "abbe_number": 44, "onset_of_direct_absorption_at_1_per_μm_eV": 5.62, "onset_above_band_gap_eV": 0.12, "onset_of_direct_absorption_at_10_per_μm_eV": 6.38, "direct_absorption_at_589_nm_per_μm": 0, "efficiency_of_an_ideal_solar_cell_0.5_μm_thick_by_direct_absorption_percent": 0.0}, "ground_state": {"method": "r²SCAN", "program": "dft", "energy_above_hull_meV_per_atom": 1, "magnetic_order": "ferrimagnetic", "kind_of_order_is_decided_in_this_method": false}, "notes_on_the_results": {"notes": ["Every transition is moved up by 1.10 eV, which makes the least direct gap 5.54 eV, as in HSE06. The band gap in HSE06 is 5.50 eV, and without phonons nothing is absorbed between the two.", "The transition across r²SCAN's least direct gap, at Γ, is weak: its Kane energy 2|p|²/m is 0.61 eV, as a mean over polarisations. The first transition at that point whose mean Kane energy is 1 eV or more lies 0.06 eV higher.", "The polarisations' onsets lie close together: their spread, from where one reaches 1 per μm to where all do, is 0.07 eV.", "Up to 13 eV, the mean ε₂, smoothed, has a peak of 5.3 at 11.2 eV.", "The onsets share the error of HSE06's gap. In our tests on crystals other than halides to which it gave 4 to 6 eV, HSE06 missed 14 measured band gaps by 0.4 eV on average, nearly always too narrow, and 28 edges of absorption by as much, either way.", "The remaining notes are on the crystal's structure and ground state.", "The magnetic order is undecided, since the lowest states are too close to rank with confidence."]}, "run_times": {"this_property": ["HSE06 single point with band energies (40 atoms, 2×2×2 k-mesh, bands at 2 k-points, spin-polarised): 2.3 min on 16 vCPUs (AMD EPYC).", "r²SCAN single point with independent-particle optics, 2 runs (40 atoms, 72 k-points, spin-polarised): 4.8 min (1 k-point for the optics, 172 empty bands) and 30 min (227 empty bands) on 16 vCPUs (AMD EPYC).", "Together these used 9.9 vCPU-hours."]}}